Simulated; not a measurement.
{"formula": "FrCu2Cl3", "space_group": "Cmcm", "property": "band gap", "method": {"name": "HSE06, without phonons or spin–orbit coupling, but for the values that name the coupling", "program": "dft", "known_error": "In our tests on 80 compounds of Cu or Ag, HSE06 missed the measured gap by 0.35 eV on average, and was usually too narrow."}, "notes": ["The change that spin–orbit coupling makes to the gap is from HSE06 made self-consistent with it.", "The remaining notes are on the crystal's structure and ground state.", "Nearly all the compounds of Fr from which the hull is built are copies of like elements' compounds, so a missing competing phase is likelier than usual.", "r²SCAN binds monovalent Cu in halides too weakly against divalent Cu and the metal, by 0.3 to 0.5 eV for each Cu atom in our tests against measurement. So it makes the real CuCl, CuBr and CuI unstable, and halides with less Cu too stable."], "structure": {"cell": {"a": 9.217, "b": 11.724, "c": 5.591}, "sites": [["Fr", "4c", 0, 0.1691, 0.25], ["Cu", "8e", 0.3594, 0, 0], ["Cl", "4c", 0, 0.6259, 0.25], ["Cl", "8g", 0.2237, 0.8866, 0.25]], "relaxed_in": "r²SCAN+rVV10", "starting_structure": "a guess, made by putting other elements into another crystal's structure, with its cell estimated from like compounds, by learned potentials and a fit to DFT's volumes"}, "values": {"band_gap_eV": 3.28, "gap_type": "direct", "valence_top_at": "Γ", "conduction_bottom_at": "Γ", "least_direct_gap_eV": 3.28, "band_gap_with_spin_orbit_eV": 3.26, "least_direct_gap_with_spin_orbit_eV": 3.26}, "ground_state": {"method": "r²SCAN+rVV10", "program": "dft", "energy_above_hull_meV_per_atom": 22, "band_gap_eV": 1.9, "band_gap_with_spin_orbit_eV": 1.89, "magnetic_order": "none"}, "run_times": {"this_property": ["HSE06 single point with band energies (12 atoms, 36 k-points, bands at 4 k-points): 21 s on 32 vCPUs (Intel Xeon).", "HSE06 single point (12 atoms, 3×3×3 k-mesh): 27 s on 16 vCPUs (Intel Xeon).", "HSE06+SOC single point (12 atoms, 3×3×3 k-mesh): 7.1 min on 32 vCPUs (Intel Xeon).", "Together these used 4.1 vCPU-hours."]}}